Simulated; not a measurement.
{"formula": "MnIn2GaO6", "space_group": "P1", "property": "altermagnetism and spin splitting", "method": {"name": "r²SCAN+U (U = 1.7 eV on Mn)", "program": "dft", "known_error": "Its classing of a given order agreed with a second analysis for all 137 antiferromagnets in our tests, so it is as sure as the calculated order and structure."}, "notes": ["These values belong to the calculated collinear order, which may well not be the real one, and another order would have others.", "The remaining notes are on the crystal's structure and ground state.", "In our tests on oxides, the gap in r²SCAN with a U missed measured ones by 0.5 eV on average, and was about as often too wide as too narrow.", "r²SCAN+U can choose the wrong magnetic order, or give one to a crystal that really has none."], "caution": "The crystal's structure or ground state is in some doubt; see the notes after the results.", "structure": {"cell": {"a": 5.204, "b": 5.278, "c": 5.481, "alpha": 62.02, "beta": 89.69, "gamma": 61.61}, "sites": [["Mn", "1a", 0, 0, 0], ["In", "1a", 0.2127, 0.5654, 0.6409], ["In", "1a", 0.7158, 0.563, 0.1394], ["Ga", "1a", 0.4979, 0.9966, 0.4933], ["O", "1a", 0.1308, 0.0841, 0.2827], ["O", "1a", 0.2781, 0.0815, 0.7964], ["O", "1a", 0.402, 0.4488, 0.3183], ["O", "1a", 0.6161, 0.5213, 0.776], ["O", "1a", 0.7864, 0.837, 0.2881], ["O", "1a", 0.8882, 0.8326, 0.8006]], "relaxed_in": "r²SCAN+U (U = 1.7 eV on Mn)", "starting_structure": "a calculated one from the Alexandria database"}, "values": {"is_altermagnet": false, "largest_spin_moment_within_a_sphere_μB": 3.35}, "ground_state": {"method": "r²SCAN+U", "program": "dft", "energy_above_hull_meV_per_atom": 57, "magnetic_order": "antiferromagnetic", "kind_of_order_is_decided_in_this_method": false}, "notes_on_the_results": {"notes": ["In the calculated order, spins are parallel out to 5.20 Å, and opposed in all of the Mn–Mn pairs at 5.28 Å and in all at 5.37 Å. The real crystal's pattern can be another.", "It isn't an altermagnet, since a translation takes one spin's atoms to the other's, which makes the two spins' bands the same at every k-point. None of the orders that were searched is one.", "The remaining notes are on the crystal's structure and ground state.", "The magnetic order is undecided, since the lowest states are too close to rank with confidence.", "The gap depends on the order: in r²SCAN+U and on the same k-points, another state, with a net moment of 4.0 μB per formula unit, has a gap that is 0.30 eV narrower."]}}